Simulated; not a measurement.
{"material": "amorphous Si₉₀Li₁₀ oxide", "nominal_atomic_percent": {"Li": 3.51, "O": 64.91, "Si": 31.58}, "how_its_cells_were_made": "The learned potential PET-MAD-S 1.6 cooled 6 melts of about 101 atoms (starting temperature 4400 to 4500 K) at 120 K/ps, with its pressure corrected to DFT's, to 45% of their starting temperature, and then to 300 K in a few ps. VASP, in r²SCAN+rVV10 without spin, then relaxed each glass's atoms and volume at 0 K. Springs kept the hot anions from pairing. So fast a quench leaves more disorder than a real glass has, and the composition may really crystallise or unmix.", "cell": "Number 3 of 6. One cell's values scatter about the glass's.", "atoms_in_the_cell": {"Li": 2, "O": 65, "Si": 32}, "structure": {"method": "A learned potential's quench, last relaxed in r²SCAN+rVV10 by our DFT code.", "cubic_cell_side_angstrom": 11.209, "positions_angstrom": {"Li": [[10.23, 3.93, 9.35], [0.82, 2.87, 7.7]], "O": [[4.37, 0.26, 7.89], [2.49, 2.91, 0.71], [2.23, 8.24, 10.57], [7.28, 6.78, 1.94], [10.88, 7.68, 10.42], [1.63, 10.26, 6.72], [10.23, 1.32, 3.08], [6.49, 9.02, 0.61], [0.49, 10.27, 3.18], [0.67, 1.57, 10.35], [8.32, 7.02, 10.37], [4.84, 7.56, 10.34], [2.71, 9.35, 4.55], [1.9, 3.55, 9.32], [10.78, 6.29, 5.92], [7.01, 4.17, 1.09], [0.9, 0.89, 4.87], [9.2, 1.53, 8.9], [3.69, 5.19, 10.14], [5.67, 2.43, 4.06], [5.98, 5.04, 6.71], [8.6, 4.37, 10.26], [3.73, 1.16, 2.75], [1.69, 5.55, 4.62], [3.34, 4.98, 7.52], [1.84, 7.63, 6.31], [4.66, 2.78, 7.17], [1.5, 6.17, 9.12], [4.13, 4.31, 5.08], [8.0, 0.34, 2.38], [10.73, 10.67, 9.48], [6.24, 5.4, 9.93], [11.11, 0.95, 7.29], [8.04, 5.9, 8.09], [1.3, 6.14, 0.57], [7.59, 3.39, 7.85], [7.08, 2.28, 10.16], [5.04, 5.85, 1.07], [4.15, 0.79, 5.37], [0.66, 7.83, 3.96], [3.96, 3.63, 2.47], [0.26, 4.66, 2.56], [6.37, 9.84, 6.88], [9.93, 5.97, 0.95], [7.06, 0.95, 7.57], [1.4, 1.31, 2.15], [9.05, 8.49, 1.09], [8.64, 4.74, 5.86], [7.49, 9.13, 3.12], [10.67, 4.15, 7.6], [2.27, 8.78, 1.99], [10.98, 3.83, 5.01], [5.76, 10.99, 3.59], [1.96, 3.07, 3.69], [2.29, 1.63, 6.97], [1.4, 10.51, 0.17], [4.02, 9.82, 0.28], [10.14, 0.18, 0.71], [5.53, 9.72, 9.32], [8.86, 2.41, 0.95], [6.03, 4.99, 3.38], [0.11, 3.93, 11.19], [3.93, 9.04, 7.06], [9.02, 10.51, 7.42], [7.89, 11.01, 5.09]], "Si": [[7.79, 5.69, 9.65], [3.91, 1.39, 6.85], [2.72, 2.43, 2.32], [2.58, 9.06, 6.16], [0.14, 0.12, 10.84], [4.94, 6.01, 10.69], [7.33, 10.68, 3.58], [4.91, 3.85, 3.72], [0.5, 0.68, 3.31], [5.04, 9.99, 7.8], [7.84, 3.27, 0.05], [0.95, 4.25, 3.98], [1.54, 9.07, 3.41], [0.11, 5.16, 1.08], [6.38, 5.45, 1.89], [7.66, 2.02, 8.64], [7.53, 8.37, 1.7], [1.38, 2.95, 10.79], [1.18, 0.56, 6.39], [5.25, 9.05, 10.77], [9.3, 1.08, 1.78], [0.92, 6.83, 5.23], [1.17, 7.06, 10.44], [10.27, 4.74, 6.18], [4.82, 1.05, 3.91], [4.53, 4.31, 6.63], [10.01, 0.26, 8.28], [7.54, 4.77, 7.03], [2.48, 9.38, 0.49], [7.6, 10.87, 6.69], [9.58, 7.32, 0.12], [2.62, 5.0, 8.98]]}}, "density": {"method": "The volume that VASP's r²SCAN+rVV10 gave after the learned potential's quench.", "known_error": "It was 4% from the measured density (root mean square) in 45 oxide glasses and dense films.", "g_per_cm3": 2.3}, "thermal_conductivity": {"method": "Calculated by the harmonic theory of Allen and Feldman, in r²SCAN+rVV10 without spin, by our plane-wave PAW DFT code. That relaxed the cell's atoms again at its volume, to 0.003 eV/Å, and found its force constants by perturbation theory, at 500 eV and Γ. They were interpolated to 4×4×4 wavevectors, with the long-ranged forces of the Born charges. A mode's diffusivity sums its couplings to the others by the heat flux, and we gave that sum's delta function a Gaussian's standard deviation of 1.5 meV, which is four spacings of the lower half of the modes. The modes have Bose–Einstein statistics, and the structure is frozen at every temperature. Anharmonicity, the long free paths of sound waves, any electrons' heat and a film's interfaces are left out.", "known_error": "It usually reads low, and it failed its check on films. For about 55 bulk oxide glasses at room temperature, it gave a median 0.8 of the measured value, and 0.65 to 1.1 for eight in ten. About a quarter of those were measured as diffusivities, which we multiplied by our own heat capacities. For 19 oxide and nitride films the median was 0.8 too, but that range was 0.5 to 1.6, and it predicted the changes between one laboratory's films no better than assuming none. In–Zn and In–Ga–Zn oxides read 0.45 to 0.75, and no oxide of Hf or Zr could be checked. Other temperatures are nearly unchecked, and the cold values can be much lower still, as Si₃N₄'s was at 100 K.", "at_300_k_w_per_m_k": 0.951, "along_x_y_and_z_at_300_k_w_per_m_k": [1.03, 0.826, 0.999], "by_temperature_w_per_m_k": {"100 K": 0.453, "150 K": 0.642, "200 K": 0.777, "250 K": 0.876, "300 K": 0.951, "400 K": 1.05, "500 K": 1.12, "600 K": 1.16}}, "dielectric_response": {"method": "Perturbation theory in r²SCAN+rVV10 by our DFT code, on a shifted 2×2×2 mesh, with the ions' part from the harmonic modes at Γ. One soft mode can dominate that part in a cell.", "known_error": "These weren't themselves checked against measurements. In 356 oxide cells both constants were a median 2% above those of a method in VASP, whose static constant erred by about 25% against measured oxides. That one was 1.6 to 1.8 times too high for five of nine films with much La or Zr, and only 0.4 to 0.6 of the four highest measured constants, those of Nb₂O₅, SrTa₂O₆, LaLuO₃ and a bismuth borate.", "electronic_dielectric_constant": 2.19, "static_dielectric_constant": 4.16, "mean_born_charges_e": {"Li": 1.06, "O": -1.61, "Si": 3.2}}, "run_times": ["r²SCAN+rVV10 relaxation, perturbation theory with a field and Allen–Feldman sums in our DFT code (99 atoms): 405 s on 16 vCPUs (AMD EPYC)."]}